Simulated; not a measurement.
{"formula": "WSi2O6", "space_group": "C2/c", "property": "magnetic ordering temperature, exchange couplings and magnons", "method": {"name": "r²SCAN+U (U = 3 eV on W) fit to collinear orders' energies, with a classical Monte Carlo", "program": "The DFT code and UppASD 6.0.2", "known_error": "On oxides and fluorides with a U it was mostly too low, and came within a quarter of the measured ordering temperature for 7 of 9 in our first test but only 1 of 11 in a second, where it gave 0.1 to 2 times the measured one, and it was far too high for a ferromagnetic iodide."}, "notes": ["These values belong to the calculated collinear order, which may well not be the real one, and another order would have others.", "The couplings are from the energies of collinear orders, with the relaxed crystal held. 15 runs were made, in cells of up to 36 atoms. The k-meshes have 24 to 45 points.", "The Curie–Weiss temperature is much rougher than an ordering temperature, and can have the wrong sign where couplings compete.", "A coupling's neighbours are the number of such pairs that an atom of its first site has, on average.", "With the same couplings, quantum spins S would have mean-field and Curie–Weiss temperatures (S + 1)/S times as large as these classical ones.", "With a U the couplings and magnons may still be too strong. Classical spins order too low, which can hide that in the temperature.", "The values leave out spin–orbit coupling.", "The remaining notes are on the crystal's structure and ground state.", "The gap in r²SCAN+U may be too narrow, but a U on Mo or W can also open a gap in a crystal that is really a metal.", "The magnetic orders were compared without spin–orbit coupling, which is strong on W, and can change which is lowest.", "r²SCAN+U can choose the wrong magnetic order, or give one to a crystal that really has none."], "caution": "The crystal's structure or ground state is in some doubt; see the notes after the results.", "structure": {"cell": {"a": 9.724, "b": 9.093, "c": 5.373, "beta": 110.65}, "sites": [["W", "4e", 0, 0.1061, 0.25], ["Si", "8f", 0.1933, 0.4187, 0.2457], ["O", "8f", 0.1237, 0.0641, 0.6352], ["O", "8f", 0.1397, 0.2516, 0.2082], ["O", "8f", 0.1387, 0.4977, 0.4636]], "relaxed_in": "r²SCAN+U (U = 3 eV on W)", "starting_structure": "a calculated one from the Alexandria database"}, "values": {"curie_temperature_K": 11, "mean_field_temperature_K": 25, "curie_weiss_temperature_K": 25, "model_keeps_the_order": true, "magnon_bandwidth_meV": 12, "spin_wave_stiffness_meV_Å2": 11, "exchange_stiffness_pJ_per_m": 0.08, "mean_spins_with_what_they_induce_μB": {"W": 2.0}, "chief_couplings": [{"pair": "W–W", "distance_Å": 3.31, "neighbours": 2, "J_meV": 2.76}, {"pair": "W–W", "distance_Å": 5.34, "neighbours": 2, "J_meV": 0.32}, {"pair": "W–W", "distance_Å": 5.37, "neighbours": 2, "J_meV": 0.1}, {"pair": "W–W", "distance_Å": 6.66, "neighbours": 4, "J_meV": 0.04}]}, "ground_state": {"method": "r²SCAN+U", "program": "dft", "energy_above_hull_meV_per_atom": 84, "magnetic_order": "ferromagnetic", "kind_of_order_is_decided_in_this_method": false}, "notes_on_the_results": {"notes": ["They are fitted to E = −Σ J e·e over pairs of unit vectors, so a positive J favours parallel spins. There are 6 couplings, out to 7.4 Å, which take in those of longer bonds. Of the couplings, 2 are too small to tell from none, and taken as none. The fit misses the energies by 0.02 meV per spin, where those energies span 6.1 meV per spin.", "All of one atom's couplings add up to: W +6.51 meV.", "In the model this order is stable against every small turn, so no spiral, canting or other order lies lower.", "The magnons are from linear spin-wave theory without anisotropy. Their stiffness is the geometric mean of three principal values that run from 7.6 to 23 meV Å².", "The remaining notes are on the crystal's structure and ground state.", "Started from a learned potential's guess instead, DFT relaxes the crystal into another form, with space group C2/c and 11.99 Å³ per atom, which is 10 meV per atom lower.", "One compound that might be among its lowest competing phases, W₈O₂₁ (from the Materials Project, space group Pbam, with 116 atoms in its primitive cell), went uncalculated, so the energy above the hull may be too low.", "Another structure of this formula, one from the Materials Project in space group C2/c too, with much the same sites but 3% smaller in volume, lies 10 meV per atom below the crystal.", "The magnetic order is undecided, since the lowest states are too close to rank with confidence.", "The gap depends on the order: in r²SCAN+U and on the same k-points, another state, with opposed spins and no net moment, has a gap that is 0.06 eV wider.", "A U works against bonds between atoms of Mo or W, and favours moments in their place: in our tests with r²SCAN, it removed the pairs of MoO₂'s measured structure, and took the real La₂Mo₂O₇ from 9 to 67 meV per atom above the hull. Here such atoms have moments and lie near enough to bond, so those moments, the structure and any gap may be false, and the crystal may seem more stable than it is."]}, "run_times": {"this_property": ["r²SCAN+U single point, 2 runs (18 atoms, 45 k-points, spin-polarised): 12 to 25 s each on 4 vCPUs (AMD EPYC).", "r²SCAN+U single point, 13 runs (36 atoms, spin-polarised): from 10 s (24 k-points) to 13 s (3×3×3 k-mesh) on 16 vCPUs (AMD EPYC), summing to 2.5 min.", "UppASD, classical Heisenberg Monte Carlo temperature scan with the model's ground state and spin waves (2 spins and 10 couplings per cell, supercells of some thousands of spins): 16 s on 16 vCPUs (Intel Xeon).", "Together these used 46 vCPU-minutes."]}}